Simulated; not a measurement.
{"formula": "Na2Ga2GeS6", "space_group": "Fdd2", "property": "the gap's shift by zero-point motion and by warming, and its slope", "method": {"name": "the gap with temperature, starting from the crystal as relaxed in r²SCAN", "program": "VASP 6.6.1; our DFT code; the learned potential PET-OMAD; the learned potential PET-MAD", "settings": {"functional": "r2SCAN"}, "run_in": "r²SCAN", "in_general": "Second-order perturbation theory (Allen, Heine and Cardona, non-adiabatic) shifts the ground state's band edges by PBEsol's or r²SCAN's harmonic phonons, corrected for long polar waves. Thermal expansion comes from a learned potential, which relaxes the crystal itself, and its effect from the ground state's method. Anharmonicity, spin–orbit coupling and excitons are omitted. PBE's zero-point shifts mostly lie within 25% of measured ones (Miglio and others, 2020), and slopes are usually too gentle. A run that names no functional takes r²SCAN where the tool allows that for the crystal, and otherwise PBEsol. In our tests on 15 crystals, r²SCAN's zero-point shifts were 40% over measured ones at the median. PBEsol's shifts are ABINIT's or Quantum ESPRESSO 7.5's, with our own pseudopotentials. r²SCAN's are VASP's, from displaced supercells. Our scripts join the sums and work out α, the expansion, supercells' force constants and, outside ABINIT, the longest waves."}, "values": {"zero-point_shift_of_the_gap_with_r²SCAN's_phonons_in_meV": null, "shift_of_the_gap_at_300_K_from_the_static_crystal's_with_r²SCAN's_phonons_in_meV": null, "change_of_the_gap_with_temperature_near_300_K_with_r²SCAN's_phonons_in_meV/K": null, "change_of_the_gap_with_temperature_near_300_K_at_a_fixed_lattice_with_r²SCAN's_phonons_in_meV/K": null, "zero-point_shift_of_the_gap_at_a_fixed_lattice_with_r²SCAN's_phonons_in_meV": null, "shift_of_the_gap_at_300_K_at_a_fixed_lattice_with_r²SCAN's_phonons_in_meV": null, "band_gap_at_300_K_with_r²SCAN's_phonons_in_eV": null, "Fröhlich_coupling_α_of_the_more_strongly_coupled_carrier_with_r²SCAN's_phonons": null}, "structure": {"cell": {"a": 12.588, "b": 22.667, "c": 7.322}, "sites": [["Na", "16b", 0.0834, 0.2049, 0], ["Ga", "16b", 0.1092, 0.1171, 0.538], ["Ge", "8a", 0, 0, 0.2536], ["S", "16b", 0.0502, 0.4251, 0.5806], ["S", "16b", 0.0643, 0.3612, 0.0689], ["S", "16b", 0.1109, 0.2735, 0.6763]], "relaxed_in": "r²SCAN", "starting_structure": "a measured one from the Crystallography Open Database"}, "notes_on_the_results": {"notes": ["The gap with temperature, by the non-adiabatic theory of Allen, Heine and Cardona in VASP, with r²SCAN's electrons and harmonic phonons in the ground state's own cell: no result. Its electrons didn't reach self-consistency in r²SCAN."]}, "run_times": {"this_calculation": ["Our DFT code, r²SCAN single point, 7 runs (22 atoms): from 12 s (21 k-points) to 25 s (75 k-points) on 4 vCPUs (AMD EPYC), summing to 2.7 min.", "Our DFT code, r²SCAN single point (22 atoms, 75 k-points): 15 s on 16 vCPUs (Intel Xeon).", "Our DFT code, r²SCAN DFPT permittivity and Born charges with their ground state (22 atoms, 21 k-points, further k-points of its own for the field's response): 15 s on 16 vCPUs (AMD EPYC).", "The learned potential PET-OMAD, relaxation, and quasi-harmonic phonons in supercells (22-atom unit cell): 4.7 min on 4 vCPUs (Intel Xeon).", "Our DFT code, r²SCAN single point with band energies, 7 runs (22 atoms, bands at 22 k-points): from 8 s (25 k-points) to 15 s (18 k-points) on 16 vCPUs, summing to 87 s.", "The learned potential PET-MAD, relaxation, and quasi-harmonic phonons in supercells (22-atom unit cell): 5.8 min on 4 vCPUs (Intel Xeon)."]}}